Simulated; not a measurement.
{"formula": "Ba2MgAu4Sn3", "space_group": "P-4m2", "property": "Mössbauer parameters", "of": {"nucleus": "119Sn"}, "method": {"name": "r²SCAN", "program": "dft", "known_error": "In our tests its isomer shifts missed 27 measured ones by 0.12 mm/s on average, and its splittings were typically a quarter off, and too large for tin(II)."}, "notes": ["The parameters are for atoms at rest. Velocities are for the γ ray of 23.87 keV. The splitting has the sign of eQVzz, for the excited level's tabulated quadrupole moment Q of −132 mb (Stone, IAEA, INDC(NDS)-0833, 2021). A site's number counts its element's sites in the structure's order.", "The isomer shift is against CaSnO₃ or SnO₂, from the density at the nucleus by a straight line that is fitted to the measured shifts of 27 sites. How well it ranks similar crystals hasn't been tested.", "Spin–orbit coupling is left out, which can move the gradients at and beside Au and Sn. In our tests it moved some heavy elements' by next to nothing, and Bi's in Bi₂Se₃ by over half.", "Where the asymmetry is near 1, the signs and Vzz's axis say little."], "structure": {"cell": {"a": 4.817, "c": 11.159}, "sites": [["Ba", "2g", 0, 0.5, 0.2596], ["Mg", "1a", 0, 0, 0], ["Au", "1c", 0.5, 0.5, 0.5], ["Au", "1d", 0, 0, 0.5], ["Au", "2g", 0, 0.5, 0.8756], ["Sn", "1b", 0.5, 0.5, 0], ["Sn", "2g", 0, 0.5, 0.6278]], "relaxed_in": "r²SCAN", "starting_structure": "a calculated one from the Alexandria database"}, "values": {"sites": {"Sn1": {"isomer_shift_mm_per_s": 1.82, "quadrupole_splitting_mm_per_s": 0.09, "Vzz_1e21_V_per_m2": -1.09, "asymmetry": 0, "Vzz_axis": "along c"}, "Sn2": {"isomer_shift_mm_per_s": 1.98, "quadrupole_splitting_mm_per_s": -0.36, "Vzz_1e21_V_per_m2": 3.83, "asymmetry": 0.89, "Vzz_axis": "along c (towards a neighbouring Au)"}}, "mean_isomer_shift_mm_per_s": 1.92}, "ground_state": {"method": "r²SCAN", "program": "dft", "energy_above_hull_meV_per_atom": 13, "magnetic_order": "none"}, "notes_on_the_results": {"notes": ["At Sn1, a coarser mesh of k-points changes the quadrupole splitting by 0.01 mm/s.", "By Löwdin's projections, Sn1's valence shell holds 1.54 s and 3.29 p electrons, of which the p orbital along the axis of Vzz holds 1.03 electrons, and the two across it 1.13 each on average; Sn2's valence shell holds 1.51 s and 3.00 p electrons, of which the p orbital along the axis of Vzz holds 0.98 electrons, and the two across it 1.01 each on average. These counts move charge from anions to cations, so they compare only between sites with like neighbours, and to about 0.03 electron. In our tests an imbalance of under 0.2 electron followed the gradient poorly. In a few test crystals an s electron was worth about +3.6 mm/s of shift, and a p electron −0.4."]}, "run_times": {"this_property": ["r²SCAN single point with electric field gradients, 2 runs (10 atoms): 18 s (726 k-points) and 28 s (1,440 k-points) on 16 vCPUs (AMD EPYC).", "r²SCAN single point (10 atoms, 384 k-points): 51 s on 4 vCPUs (AMD EPYC).", "Together these used 16 vCPU-minutes."]}}